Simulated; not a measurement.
{"formula": "CoPdF6", "space_group": "R-3", "property": "magnetic ground state among collinear orders", "method": {"name": "r²SCAN+U (U = 2.3 eV on Co)", "program": "dft", "known_error": "On oxides and halides with a U in our tests, it told rightly whether a magnet has a net moment or is an antiferromagnet in 158 of 184, missed measured ordered moments by 0.3 μB on average, and gave an order to 10 of 11 that really have none. Its competing phases and elements may have used one too. Put on one zero, their energies agreed within 0.13 meV per atom in nine of ten, but about one magnetic run in fifty ended in another state."}, "notes": ["The moments are spins alone, and a site's is that within a sphere whose radius is about 0.4 of its atom's shortest bond.", "In our tests on five chlorides and bromides, the gap in r²SCAN with a U was up to 1.5 eV too narrow. We have tested no fluoride, whose gap may be several eV too narrow."], "caution": "Some of these results are doubtful; see the notes after them.", "values": {"magnetic_order": "ferromagnetic", "kind_of_order_is_decided_in_this_method": true, "net_moment_μB_per_formula_unit": 3.0, "magnetisation_T": 0.36, "site_moments_μB": {"Co": 2.64}, "list_of_orders": [{"order": "parallel spins", "energy_meV_per_magnetic_atom": 0}, {"order": "spins opposed in 2/3 of the Co–Co pairs at 4.97 Å and 2/3 at 5.36 Å", "energy_meV_per_magnetic_atom": 1.4}, {"order": "spins opposed in 1/3 of the Co–Co pairs at 4.97 Å and 1/3 at 5.36 Å", "energy_meV_per_magnetic_atom": 1.9}, {"order": "spins opposed in 2/3 of the Co–Co pairs at 4.97 Å and 1/3 at 5.36 Å", "energy_meV_per_magnetic_atom": 4.4}]}, "structure": {"cell": {"a": 4.966, "c": 13.575}, "sites": [["Co", "3a", 0, 0, 0], ["Pd", "3b", 0, 0, 0.5], ["F", "18f", 0.0077, 0.3573, 0.2486]], "relaxed_in": "r²SCAN+U (U = 2.3 eV on Co)", "starting_structure": "a calculated one from the Alexandria database"}, "ground_state": {"method": "r²SCAN+U", "program": "dft", "energy_above_hull_meV_per_atom": 0}, "notes_on_the_results": {"notes": ["By their coarse meshes of k-points, the list's energies can be several meV off.", "This is the lowest state found from six collinear starts. The list's distances and energies, per Co, are from rougher runs with fewer k-points, on the structure relaxed from parallel spins. With the full k-points, and relaxed only where that promised a gain, the best other state lies 1.4 meV per Co higher. The list leaves out further states, from +4.9 up.", "The electrons with a U may settle in several states, and this is the lowest that a search found in this cell."]}}